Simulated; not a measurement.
{"formula": "RbHgAsCl6", "space_group": "P312", "property": "refractive index and optical absorption", "method": {"name": "r²SCAN+rVV10 by independent particles, moved to HSE06's gap, without excitons, local fields, phonons or spin–orbit coupling", "program": "dft", "known_error": "In our tests on 54 crystals with direct gaps over 1.2 eV, it missed the refractive index measured below the gap by 3% on average, while Abbe numbers were about a quarter too high, and absorption near the edge was often only half the measured."}, "notes": ["If p, d or f levels of Hg form a band edge, spin–orbit coupling mixes them, which can brighten a weak or forbidden transition, though not one that parity forbids, and can shrink the spread between polarisations.", "The onsets share the error of HSE06's gap. In our tests on 150 semiconductors to which it gave 1 to 4 eV, HSE06 missed the measured gap by 0.3 eV on average, and was up to about 1 eV too narrow in ionic ones.", "Coordinates of k are in the reciprocal axes of the conventional cell.", "The remaining notes are on the crystal's structure and ground state.", "The gap of a halide in r²SCAN+rVV10 is typically 25 to 35% too narrow, by our tests."], "caution": "Some of these results are doubtful; see the notes after them.", "values": {"refractive_index_at_long_wavelengths": 1.92, "electronic_permittivity": 3.69, "refractive_index_at_589_nm": 1.99, "refractive_index_at_589_nm_by_polarisation": {"across c": 2.0, "along c": 1.97}, "birefringence_at_long_wavelengths": 0.03, "birefringence_at_589_nm": 0.037, "abbe_number": 18, "onset_of_direct_absorption_at_1_per_μm_eV": 4.1, "onset_above_band_gap_eV": 0.32, "onset_of_direct_absorption_at_10_per_μm_eV": 4.63, "direct_absorption_at_589_nm_per_μm": 0, "efficiency_of_an_ideal_solar_cell_0.5_μm_thick_by_direct_absorption_percent": 0.0}, "structure": {"cell": {"a": 6.731, "c": 7.035}, "sites": [["Rb", "1a", 0, 0, 0], ["Hg", "1d", "1/3", "2/3", 0.5], ["As", "1f", "2/3", "1/3", 0.5], ["Cl", "6l", 0.3811, 0.0184, 0.2898]], "relaxed_in": "r²SCAN+rVV10", "starting_structure": "a calculated one from the Alexandria database"}, "ground_state": {"method": "r²SCAN+rVV10", "program": "dft", "energy_above_hull_meV_per_atom": 86, "magnetic_order": "none"}, "notes_on_the_results": {"notes": ["Every transition is moved up by 0.72 eV, which makes the least direct gap 4.03 eV, as in HSE06. The band gap in HSE06 is 3.78 eV, and without phonons nothing is absorbed between the two.", "The transition across r²SCAN+rVV10's least direct gap, at a point near k = (0, 0, 0.17), is weak: its Kane energy 2|p|²/m is 0.04 eV, as a mean over polarisations (0.00 across c and 0.11 along c). The first transition at that point whose mean Kane energy is 1 eV or more lies 0.97 eV higher.", "Some polarisation reaches 1 per μm at 4.07 eV, but from 4.23 to 4.49 eV none does, and only at 4.59 eV do they all. By axis, it is first reached at 4.07 eV across c and 4.59 eV along c. In between, the strongest absorption falls back to 0.15 per μm, at 4.26 eV.", "Up to 11 eV, the mean ε₂, smoothed by 0.1 eV, has peaks of 8.7 at 5.0 eV, 11 at 6.6 eV, 2.8 at 9.4 eV and 2.9 at 10.1 eV.", "A weaker band lies below the main absorption, and the onset at 1 per μm may be either's."]}, "run_times": {"this_property": ["HSE06 single point with band energies (9 atoms, 3×3×3 k-mesh, bands at 6 k-points): 20 s on 16 vCPUs (Intel Xeon).", "r²SCAN+rVV10 single point with independent-particle optics (9 atoms, 81 k-points, 92 bands, k·p interpolation between the k-points): 55 s on 4 vCPUs (Intel Xeon).", "r²SCAN+rVV10 single point with independent-particle optics (9 atoms, 81 k-points, 1 k-point for the optics, 21 empty bands): 39 s on 4 vCPUs (Intel Xeon).", "Together these used 12 vCPU-minutes."]}}